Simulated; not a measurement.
{"formula": "Ca3Cr2Si3O12", "space_group": "Ia-3d", "property": "lattice thermal conductivity", "of": {"temperature_K": 300}, "method": {"name": "the phonons' Boltzmann equation with three-phonon, four-phonon and isotope scattering but none by spins, and wave-like tunnelling between branches, on forces from r²SCAN+U", "program": "The DFT code, phono3py 4.13 and FourPhonon 1.3, with our own scripts for the force constants and the isotopes' scattering", "known_error": "In our test of r²SCAN near 300 K on 44 crystals that are bonded in three dimensions, it lay typically 13% above single crystals' measured values and 50% above polycrystals', and one in ten was off by a factor of 2. None of those was a metal or a magnet, or held hydrogen. Our tests used an earlier version of our scripts."}, "notes": ["The conductivity is a mean over directions, for the perfect lattice as it is at 0 K, whether or not that survives to this temperature.", "The force constants were fitted to the forces in 18 randomly displaced supercells, with Born charges found by perturbation theory with PBEsol+U, on the crystal as relaxed in that, with a U of 2.8 eV on Cr.", "The forces are those of the antiferromagnetic state that was calculated, at 0 K. Heat that the spins carry is left out, and so is their scattering of phonons. That scattering would lower the lattice's part, above all where the spins are disordered. In our test at 300 K, MnF₂, MnO and MnTe, and NiO and Fe₂O₃ with a U, came out at 0.7 to 1.4 times their measured conductivities, but Cr₂O₃ at 3.4 times.", "The strongest bonds set the cubic forces' share, which says little of a loosely held atom.", "The carriers' medians are weighted by the heat that each mode carries, and that of the free path needn't be the product of the other two. These medians follow whichever modes still carry the heat, so more scattering can raise them.", "Branches are counted from the lowest at each wavevector.", "The phonons' mesh has 125 wavevectors, and a listed mode's share of the heat is that of all its equivalent wavevectors together. The modes nearest Γ also stand for the longer waves that the mesh misses, so their shares, and those of the lowest frequencies, depend on the mesh.", "Tunnelling between branches is in the conductivity, and is left out of the shares of the heat and of the medians.", "The heat capacity and the diffusivity too are the vibrations' alone.", "Wavevectors q are in the reciprocal axes of the conventional cell.", "The remaining notes are on the crystal's structure and ground state.", "In our tests on oxides, the gap in r²SCAN with a U missed measured ones by 0.5 eV on average, and was about as often too wide as too narrow.", "r²SCAN+U can choose the wrong magnetic order, or give one to a crystal that really has none."], "structure": {"cell": {"a": 12.008}, "sites": [["Ca", "24c", 0.125, 0, 0.25], ["Cr", "16a", 0, 0, 0], ["Si", "24d", 0.375, 0, 0.25], ["O", "96h", 0.0392, 0.0479, 0.6545]], "relaxed_in": "r²SCAN+U (U = 1 eV on Cr)", "starting_structure": "a measured one from the Crystallography Open Database"}, "values": {"conductivity_W_per_m_K": 9.9, "isotopically_pure_conductivity_W_per_m_K": 10, "conductivity_in_100_nm_grains_W_per_m_K": 5.9, "frequency_below_which_heat_is_carried_in_100_nm_grains_cm-1": {"50%": 113, "90%": 264}, "percent_of_heat_by_the_lowest_three_branches_in_100_nm_grains": 56, "lattice_thermal_diffusivity_mm2_per_s": 3.8, "isochoric_heat_capacity_MJ_per_m3_K": 2.6, "heat_carriers": {"median_free_path_nm": 68, "median_speed_km_per_s": 4.7, "median_lifetime_ps": 13, "percent_of_heat_capacity_that_carries_half_the_heat": 0.55}, "frequency_below_which_heat_is_carried_cm-1": {"50%": 71, "90%": 206}, "percent_of_heat_by_frequency_cm-1": {"0 to 50": 18, "50 to 100": 45, "100 to 150": 21, "150 to 200": 5, "200 to 250": 4, "250 to 300": 2, "over 300": 4}, "percent_of_heat_by_branch": {"1": 26, "2": 20, "3": 27, "4": 2, "5": 4, "6": 1, "7 to 240": 19}, "modes_that_carry_the_most_heat": [{"branch": 3, "at": "q = (1/5, 1/5, 0)", "equivalent_wavevectors": 12, "frequency_cm-1": 67, "speed_km_per_s": 8.3, "lifetime_ps": 24, "percent_of_heat": 15.2}, {"branch": 1, "at": "q = (1/5, 1/5, 0)", "equivalent_wavevectors": 12, "frequency_cm-1": 37, "speed_km_per_s": 4.7, "lifetime_ps": 54, "percent_of_heat": 11.0}, {"branch": 2, "at": "q = (1/5, 1/5, 0)", "equivalent_wavevectors": 12, "frequency_cm-1": 42, "speed_km_per_s": 5.3, "lifetime_ps": 29, "percent_of_heat": 7.5}, {"branch": 3, "at": "q = (2/5, 1/5, 1/5)", "equivalent_wavevectors": 24, "frequency_cm-1": 114, "speed_km_per_s": 7.8, "lifetime_ps": 8.8, "percent_of_heat": 7.2}, {"branch": 1, "at": "q = (2/5, 1/5, 1/5)", "equivalent_wavevectors": 24, "frequency_cm-1": 66, "speed_km_per_s": 4.8, "lifetime_ps": 18, "percent_of_heat": 5.4}, {"branch": 2, "at": "q = (2/5, 1/5, 1/5)", "equivalent_wavevectors": 24, "frequency_cm-1": 69, "speed_km_per_s": 4.9, "lifetime_ps": 14, "percent_of_heat": 4.5}, {"branch": 1, "at": "q = (3/5, 1/5, 0)", "equivalent_wavevectors": 24, "frequency_cm-1": 81, "speed_km_per_s": 4.3, "lifetime_ps": 14, "percent_of_heat": 3.2}, {"branch": 2, "at": "q = (3/5, 1/5, 0)", "equivalent_wavevectors": 24, "frequency_cm-1": 84, "speed_km_per_s": 4.6, "lifetime_ps": 11, "percent_of_heat": 2.8}], "heat_capacity_weighted_anharmonic_linewidth_percent_of_frequency": 0.83, "cubic_forces_at_classical_thermal_displacements_percent_of_harmonic": 13, "four_phonon_percent_of_heat_carrying_phonons_scattering": 4, "tunnelling_percent_of_conductivity": 11}, "ground_state": {"method": "r²SCAN+U", "program": "dft", "energy_above_hull_meV_per_atom": 0, "magnetic_order": "antiferromagnetic"}, "notes_on_the_results": {"notes": ["The isotopes' scattering is by Tamura's formula, with each atom's density of modes from our own sum over 4,166 wavevectors, in place of phono3py's widths.", "The conductivity may not be converged, since the mesh of phonons has only 125 wavevectors.", "The conductivity would be 3% higher without four-phonon scattering, and 1% higher in the relaxation-time approximation.", "Our own correction for the longest sound waves, which phono3py's mesh samples poorly, gives 17% of the conductivity.", "The grains' walls are taken to scatter every phonon. The conductivity in grains includes 1.1 W/(m K) of tunnelling, which was calculated again with the walls' scattering added to the modes' widths.", "Tunnelling isn't calculated again for the mean values without four-phonon scattering and with one isotope of each element, but is held at 1.1 W/(m K).", "By the fitted force constants, the lowest optical mode at Γ is 142 cm⁻¹, with 64% of its kinetic energy on Ca, 18% on O and 17% on Cr; and the lowest mode of the waves that double the cell, at N, is 90 cm⁻¹, moving the atoms mostly across the wavevector, with 36% of its kinetic energy on O, 28% on Ca, 21% on Cr and 15% on Si. A mode can be low because its atoms are heavy, so these shares needn't show which atom is held most loosely.", "A separate calculation of its harmonic spectrum, by frozen waves, found no imaginary mode at its own wavevectors."]}, "run_times": {"this_property": ["Drawing of randomly displaced supercells: 5 s on 4 vCPUs (AMD EPYC).", "r²SCAN+U single point, 22 runs (spin-polarised): from 62 s (320 atoms, 1 k-point) to 4.6 min (400 atoms, 2 k-points) on 16 vCPUs, summing to 53 min.", "PBEsol+U single point, 2 runs (80 atoms, spin-polarised): 21 s (3×3×3 k-mesh) and 30 s (4×4×4 k-mesh) on 16 vCPUs (AMD EPYC).", "PBEsol+U relaxation (80 atoms, 3×3×3 k-mesh, spin-polarised, 6 steps): 41 s on 16 vCPUs (AMD EPYC).", "PBEsol+U single point with band energies, 2 runs (80 atoms, 4×4×4 k-mesh, spin-polarised): 40 s (bands at 2 k-points) and 46 s (bands at 8 k-points) on 16 vCPUs (AMD EPYC).", "PBEsol+U DFPT permittivity and Born charges with their ground state (80 atoms, 3×3×3 k-mesh, spin-polarised): 10 min on 16 vCPUs (AMD EPYC).", "phono3py and FourPhonon, phonon Boltzmann transport with three-phonon scattering and randomly sampled four-phonon processes, after a fit of force constants to given forces (80 atoms, 125 three-phonon q-points): 9.7 min on 60 vCPUs (AMD EPYC).", "Together these used 27 vCPU-hours."]}}